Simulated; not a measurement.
{"subject": "GaSb with C on 1.56% of the Sb sites (2.7×10²⁰ cm⁻³)", "series": ["Dopants on 1.56% of the Sb sites of GaSb (2.7×10²⁰ cm⁻³)", "C on Sb in GaSb"], "host": {"name": "GaSb", "space_group": "F-43m", "conventional_vectors_ang": {"a": [0.0, 0.0, -6.105], "b": [0.0, 6.105, 0.0], "c": [6.105, 0.0, 0.0]}, "about": "Its lattice was relaxed beforehand in our DFT code, with r²SCAN+rVV10.", "conduction_edge_at": "Γ", "valence_edge_at": "Γ"}, "cell": {"about": "One neutral dopant in a periodic cell with the undoped lattice, so the dopants form an ordered array, all of them substitutional, with no pairs, clusters or compensating defects. It doesn't show whether so much can be dissolved, or how much of it would be active in a real sample. In particular, one neutral dopant can't form a negative DX centre by taking another's electron.", "formula": "Ga64Sb63C", "nearest_dopants_apart_ang": 17.3, "vectors_ang": [[0.0, 12.209, 12.209], [12.209, 0.0, 12.209], [12.209, 12.209, 0.0]]}, "structure": {"method": "r²SCAN in VASP 6.6.1 (our patched build), on a k-mesh of 3×3×3, through Γ, with our own optimiser. PBEsol first relaxed 6 starts with no symmetry in a cell of 64 atoms: the dopant on its site, with its neighbours moved out or in, with a bond broken in either of two ways, and shaken. r²SCAN then relaxed the lowest few there, each with the symmetry that it nearly had, and the best once more with no symmetry and a bond stretched. The lowest, and up to three others that might be lower at this concentration, were then relaxed in this cell. A form with less symmetry is taken only if it's lower by about 0.03 eV. In r²SCAN, a dopant whose valence differs from the replaced atom's began with a moment, and unless one is given lost it, or was lower without it. A hybrid's own relaxation, which wasn't run, might trap a carrier that this leaves free.", "site": "Sb site, beside 4 Ga", "point_group": "-43m", "keeps_the_site's_symmetry": true, "dopant's_move_ang": 0.0, "bonds_ang": ["Ga 2.077", "Ga 2.077", "Ga 2.077", "Ga 2.077"], "the_replaced_atom's_bonds_ang": ["Ga 2.643", "Ga 2.643", "Ga 2.643", "Ga 2.643"], "atoms_near_the_dopant_ang": ["C 0.000 0.000 0.000", "Ga -1.199 1.199 1.199", "Ga -1.199 -1.199 -1.199", "Ga 1.199 1.199 -1.199", "Ga 1.199 -1.199 1.199", "Sb 2.953 2.953 -0.019", "Sb -2.953 -2.953 -0.019", "Sb 2.953 -0.019 2.953", "Sb 0.019 -2.953 2.953", "Sb -2.953 -0.019 -2.953", "Sb 0.019 2.953 -2.953", "Sb -0.019 2.953 2.953", "Sb -2.953 0.019 2.953", "Sb -2.953 2.953 0.019", "Sb -0.019 -2.953 -2.953", "Sb 2.953 0.019 -2.953", "Sb 2.953 -2.953 0.019"]}, "lattice_strain": {"method": "r²SCAN in VASP 6.6.1 (our patched build): the doped cell's stress, less the undoped cell's and corrected for the plane waves' cutoff and the forces left on its atoms, over the host's stiffness. This is the strain that would free the cell, to first order, averaged over the dopant's orientations. It includes the free carriers' own effect. The bands below are at the undoped lattice, and the gap's further change is the undoped host's under this strain, in r²SCAN.", "known_error": "Against measured lattices, for 17 dopants in Si, Ge, diamond, GaAs, GaSb and two oxides, the median error in the strain over the dopants' density was 0.25 Å³, or 9%, with every sign right, which passed our check. In those oxides, Nb's in SrTiO₃ was 1% too large, and Sn's in In₂O₃ 37% too small. It has no layered host.", "mean_linear_strain_percent": -0.409, "linear_strain_over_the_dopants'_density_ang3": -14.9, "gap's_further_change_eV": 0.094}, "bands": {"method": "Each method is a self-consistent run in VASP 6.6.1 (our patched build) on the structure above, with a Gaussian smearing of 0.08 eV and no spin–orbit coupling. Our own script unfolds its orbitals by projecting them on the host's Bloch states. A doped cell's band edge is where most of the weight of the host's edge state has gone, so the dopant's own states may lie in the gap beyond it. Where the dopant splits degenerate states, an edge or valley is the mean of those that fold onto one k-point of the cell. Changes are from the same cell with no dopant, and an edge's own shift is against the mean potential at the cores of the host's atoms beyond the dopant's neighbours. A share on an atom is that of the weight within all the atoms' spheres. Carriers count as free where over half of their orbital (or 35%, if that gives a whole number of them) lies on the host's few states nearest the edge, or nearly all on its nearest dozen, and the edge itself holds some. Two filled orbitals that share one such state evenly count as one. The plane waves reach 430 eV, with the PAW files C_GW, Ga_d_GW and Sb_GW. The undoped host's Fermi surface for that many carriers comes from fine k-meshes of its primitive cell, in the same method, at 0 K, and gives the rigid bands' values. The unfolded band's shift and slope at 4 pairs of k-points then give the values with the dopant, and those with the same carriers in a uniform background in its place. Those points lie away from the array's Bragg planes, on HSE06's surface for the nearest of 0.5, 1, 2 or 3 carriers in the cell. An ordered array also slows an orbital just by mixing in the host's states that it folds nearby, as a random alloy wouldn't. So the slope is divided by that which the same mixture of up to 14 of the nearest would have in the rigid bands. The Fermi level and the edges keep the array's repulsion between those states, except among nearly level ones, whose mean is taken. The optical mass is ne²/ε₀ωp², with ωp unscreened, so a measured plasma edge lies lower by about √ε∞. It has no enhancement by phonons. None of these functionals has the carriers' dynamical screening, which narrows a real doped crystal's gap, and only the hybrid has part of their exchange. The absorption edge is the lowest vertical transition that the carriers don't block, whether or not it's allowed, with no excitons or band tails. The band that holds no carriers is taken to shift as its edge does. The array folds host states near the valence edge onto each other, and the dopant's self-consistent potential mixes them. The scattering potential is the root-mean-square matrix element between those that first become nearly level, about 0.22 eV from the edge and 0.45 Å⁻¹ apart, times the cell's volume. Where a second band is nearly level at the same wavevector, the mean includes the element with it too, which may be zero by symmetry. In the Born approximation the rate of scattering between them goes as its square. It isn't a mobility, and says nothing of scattering between other states. It's left out where the dopant mixes them strongly with further levels.", "known_error": "The masses missed our check against measured plasma energies: for 10 pairs of host and dopant, HSE06's median error was 32%, and the meta-GGAs' 19 to 34%. In HSE06, Mo in In₂O₃ got no mass, and counts as a miss. P in Ge was within 1%, Sn in In₂O₃ about 10% too light, C in GaAs 45% too heavy, and Nb in SrTiO₃ 65% too light. Two labs' masses for Al in ZnO themselves differ by a factor of 1.8. The rise of the absorption edge, or of the Fermi level over the valence edge, missed our check: for 10 donors in oxides and GaN, HSE06's was always above the measured one, by a median of 0.24 eV, or 82%, and the meta-GGAs' by 0.23 to 0.29 eV. It had the right order in 39 of the 41 pairs of one lab's samples that differ by over 0.05 eV. The gap's narrowing by carriers missed our check: for Si in β-Ga₂O₃ and Zn in GaAs, HSE06 gave only about 12% of that inferred from measurements, and the meta-GGAs about 5%. In our tests on F in ZnO and Al in Si, a cutoff of 620 eV with finer grids moved the meta-GGAs' change of gap, Fermi level and mass by at most 1%. For Al in 54 atoms of Si, a finer k-mesh moved HSE06's by 3%, 1% and under 1%. The array's shape matters. For 147 dopants in two shapes of cell, scaled to one concentration, r²SCAN's change of gap differed by a median of 0.012 eV (28% of it), and for one in ten by over 0.04 eV, or more than its own size. Between two shapes of cell, for 120 donors and acceptors in r²SCAN, the dopant's effect on the Fermi level differed by a median of 0.006 eV (2% of its depth), and for one in ten by over 0.04 eV (9%). Its effect on the mass differed by under 4% of the mass for nine in ten. ", "r²SCAN, a meta-GGA": {"k_mesh": "3×3×3, through Γ", "spin": "It was run without spin.", "outcome": "Each dopant gives 1 free hole to the host's valence band, or 2.7×10²⁰ cm⁻³.", "gap_change_eV": -0.105, "conduction_edge": {"shift_eV": -0.101, "weight_kept_percent": 92, "on_the_dopant_percent": 2.4, "split_between": [{"shift_eV": -0.273, "weight_percent": 53}, {"shift_eV": 0.141, "weight_percent": 38}]}, "valence_edge": {"shift_eV": 0.003, "weight_kept_percent": 98, "on_the_dopant_percent": 0.6}, "next_valleys": [{"band": "conduction", "at": "L", "from_the_edge_when_undoped_eV": 0.194, "change_eV": 0.066}, {"band": "conduction", "at": "0.81 of the way from Γ to X", "from_the_edge_when_undoped_eV": 0.558, "change_eV": 0.107}], "free_holes": {"with_the_dopant": {"fermi_level_below_the_valence_edge_eV": 0.154, "fermi_level_below_the_conduction_edge_eV": 0.556, "optical_mass_in_electron_masses": 0.302, "unscreened_plasma_energy_eV": 1.12}, "undoped_in_a_uniform_background": {"gap_change_eV": 0.0, "fermi_level_below_the_valence_edge_eV": 0.163, "absorption_edge's_rise_eV": 0.3, "optical_mass_in_electron_masses": 0.296, "unscreened_plasma_energy_eV": 1.13}, "undoped_with_rigid_bands": {"fermi_level_below_the_valence_edge_eV": 0.163, "absorption_edge's_rise_eV": 0.3, "optical_mass_in_electron_masses": 0.295, "unscreened_plasma_energy_eV": 1.13, "states_at_the_fermi_level_per_eV_cm3": 2.6e+21}, "rigid_bands'_change_with_spin_orbit_coupling": {"fermi_level's_depth_eV": 0.139, "optical_mass_percent": 25}}, "band_at_the_fermi_surface": {"slope_over_the_undoped_band's": 0.98, "at_each_pair_of_k_points": [0.98, 0.98, 0.98, 0.98], "with_only_the_seven_nearest_put_down_to_the_array": 0.97, "with_the_array's_own_slowing": 0.96, "weight_kept_percent": 97, "on_the_dopant_percent": 0.5, "mostly_in_its_shell": "p", "on_the_replaced_atom_when_undoped_percent": 1.2}, "scattering_potential_for_holes_eV_ang3": 19.0}, "TASK, a meta-GGA made for band gaps": {"k_mesh": "3×3×3, through Γ", "spin": "It was run without spin.", "outcome": "Each dopant gives 1 free hole to the host's valence band, or 2.7×10²⁰ cm⁻³.", "gap_change_eV": -0.119, "conduction_edge": {"shift_eV": -0.117, "weight_kept_percent": 92, "on_the_dopant_percent": 2.5, "split_between": [{"shift_eV": -0.32, "weight_percent": 52}, {"shift_eV": 0.145, "weight_percent": 40}]}, "valence_edge": {"shift_eV": 0.002, "weight_kept_percent": 98, "on_the_dopant_percent": 0.6}, "next_valleys": [{"band": "conduction", "at": "L", "from_the_edge_when_undoped_eV": 0.217, "change_eV": 0.064}, {"band": "conduction", "at": "0.81 of the way from Γ to X", "from_the_edge_when_undoped_eV": 0.67, "change_eV": 0.13}], "free_holes": {"with_the_dopant": {"fermi_level_below_the_valence_edge_eV": 0.166, "fermi_level_below_the_conduction_edge_eV": 0.953, "optical_mass_in_electron_masses": 0.292, "unscreened_plasma_energy_eV": 1.14}, "undoped_in_a_uniform_background": {"gap_change_eV": 0.0, "fermi_level_below_the_valence_edge_eV": 0.175, "absorption_edge's_rise_eV": 0.309, "optical_mass_in_electron_masses": 0.286, "unscreened_plasma_energy_eV": 1.15}, "undoped_with_rigid_bands": {"fermi_level_below_the_valence_edge_eV": 0.175, "absorption_edge's_rise_eV": 0.309, "optical_mass_in_electron_masses": 0.285, "unscreened_plasma_energy_eV": 1.15, "states_at_the_fermi_level_per_eV_cm3": 2.5e+21}}, "band_at_the_fermi_surface": {"slope_over_the_undoped_band's": 0.98, "at_each_pair_of_k_points": [0.98, 0.98, 0.98, 0.98], "with_only_the_seven_nearest_put_down_to_the_array": 0.97, "with_the_array's_own_slowing": 0.96, "weight_kept_percent": 97, "on_the_dopant_percent": 0.5, "on_the_replaced_atom_when_undoped_percent": 1.2}, "scattering_potential_for_holes_eV_ang3": 18.0}, "LAK, a meta-GGA made for gaps and bonding": {"k_mesh": "3×3×3, through Γ", "spin": "It was run without spin.", "outcome": "Each dopant gives 1 free hole to the host's valence band, or 2.7×10²⁰ cm⁻³.", "gap_change_eV": -0.116, "conduction_edge": {"shift_eV": -0.109, "weight_kept_percent": 90, "on_the_dopant_percent": 2.1, "split_between": [{"shift_eV": -0.306, "weight_percent": 46}, {"shift_eV": 0.1, "weight_percent": 43}]}, "valence_edge": {"shift_eV": 0.007, "weight_kept_percent": 98, "on_the_dopant_percent": 0.6}, "next_valleys": [{"band": "conduction", "at": "L", "from_the_edge_when_undoped_eV": 0.129, "change_eV": 0.076}, {"band": "conduction", "at": "0.81 of the way from Γ to X", "from_the_edge_when_undoped_eV": 0.464, "change_eV": 0.117}], "free_holes": {"with_the_dopant": {"fermi_level_below_the_valence_edge_eV": 0.155, "optical_mass_in_electron_masses": 0.309, "unscreened_plasma_energy_eV": 1.11}, "undoped_in_a_uniform_background": {"gap_change_eV": -0.003, "fermi_level_below_the_valence_edge_eV": 0.164, "absorption_edge's_rise_eV": 0.291, "optical_mass_in_electron_masses": 0.302, "unscreened_plasma_energy_eV": 1.12}, "undoped_with_rigid_bands": {"fermi_level_below_the_valence_edge_eV": 0.164, "absorption_edge's_rise_eV": 0.294, "optical_mass_in_electron_masses": 0.302, "unscreened_plasma_energy_eV": 1.12, "states_at_the_fermi_level_per_eV_cm3": 2.6e+21}}, "band_at_the_fermi_surface": {"slope_over_the_undoped_band's": 0.98, "at_each_pair_of_k_points": [0.98, 0.98, 0.98, 0.98], "with_only_the_seven_nearest_put_down_to_the_array": 0.97, "with_the_array's_own_slowing": 0.96, "weight_kept_percent": 97, "on_the_dopant_percent": 0.5, "on_the_replaced_atom_when_undoped_percent": 1.2}, "scattering_potential_for_holes_eV_ang3": 18.0}, "no_result": {"HSE06": "It wasn't run in this cell."}}, "run_times": ["PBEsol relaxation of a doped cell in VASP, 6 runs (64 atoms): 213 to 533 s each on 16 vCPUs (AMD EPYC, Intel Xeon).", "r²SCAN relaxation of a doped cell in VASP, 3 runs (64 to 128 atoms): 1,148 to 10,228 s each on 32 vCPUs (AMD EPYC, Intel Xeon).", "r²SCAN bands of the doped cell in VASP (128 atoms): 6,980 s on 32 vCPUs (Intel Xeon).", "r²SCAN bands of the undoped cell in VASP (128 atoms): 14,123 s on 32 vCPUs (Intel Xeon).", "r²SCAN bands of the undoped cell with carriers in a uniform background in VASP (128 atoms): 8,638 s on 32 vCPUs (AMD EPYC).", "TASK bands of the doped cell in VASP (128 atoms): 5,647 s on 32 vCPUs (AMD EPYC).", "TASK bands of the undoped cell in VASP (128 atoms): 7,099 s on 32 vCPUs (AMD EPYC).", "TASK bands of the undoped cell with carriers in a uniform background in VASP (128 atoms): 3,866 s on 32 vCPUs (AMD EPYC).", "LAK bands of the doped cell in VASP (128 atoms): 6,294 s on 32 vCPUs (Intel Xeon).", "LAK bands of the undoped cell in VASP (128 atoms): 6,233 s on 32 vCPUs (AMD EPYC).", "LAK bands of the undoped cell with carriers in a uniform background in VASP (128 atoms): 4,467 s on 32 vCPUs (Intel Xeon).", "r²SCAN stress of the doped cell in VASP (128 atoms): 11,573 s on 60 vCPUs (Intel Xeon).", "r²SCAN stress of the undoped cell in VASP (128 atoms): 9,825 s on 60 vCPUs (Intel Xeon)."]}